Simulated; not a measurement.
{"material": "Zn₀.₅Cd₀.₅Se₀.₁₂₅Te₀.₈₇₅/InAs₀.₇₅P₀.₁₈₇₅Sb₀.₀₆₂₅ on InP₀.₅₆₂₅Sb₀.₄₃₇₅(110)", "family": "junctions between semiconductors of different families", "design": {"substrate": "InP0.5625Sb0.4375", "face": "110", "first": "Zn0.5Cd0.5Se0.125Te0.875", "second": "InAs0.75P0.1875Sb0.0625"}, "junction": "Zn₀.₅Cd₀.₅Se₀.₁₂₅Te₀.₈₇₅/InAs₀.₇₅P₀.₁₈₇₅Sb₀.₀₆₂₅ on InP₀.₅₆₂₅Sb₀.₄₃₇₅(110)", "substrate": "InP0.5625Sb0.4375", "face": "110", "method": "VASP. Each layer is strained to the substrate's lattice and relaxed in r²SCAN+rVV10. Its band edges are HSE06's, plus the shift that spin–orbit coupling gives the valence edge in r²SCAN. A superlattice of the two, relaxed in r²SCAN, lines them up. An alloy's conduction edge is the centre of its lowest unfolded valley. Its valence edge comes from the centre of its cell's three top levels, split again by the standard three-band formula, with its parents' calculated splitting under this strain and the cell's own strength of spin–orbit coupling.", "check_against_measurements": {"summary": "Against 14 measured junctions between families, the barrier for holes missed by 0.38 eV on average and by up to 0.75. Ten have germanium or its tin alloy as one side, six of them from one laboratory, and all ten steps came out too large in size. Only two join a III–V to a II–VI, and both came out about 0.2 eV too small. The other two, with silicon and copper chloride, came out 0.6 eV too small, and silicon-rich layers were left out of these rules after that was seen. Ten were measured on (001), where the offset depends on the interface's make-up, and all were calculated on (110). Barriers for electrons missed by 0.34 on average, their changes were no better than predicting none, and the gaps weren't scored.", "properties": {"barrier for holes": {"bar": "missed, with values 0.38 eV off on average against a bar of 0.34, though its error in a change is 0.17 where predicting no change has 0.49", "least_change_taken_as_resolved": "0.65 eV"}}, "failed": {"barrier for electrons": "an error in a change of 0.34 eV, against a bar of 0.17 and 0.33 for predicting no change"}}, "limits": "The atoms are at rest and the interfaces abrupt. Each layer is taken as coherent and uniform, whether or not it could be grown so. This method's gaps are mostly too small, by up to about 0.3 eV in cubic III–V compounds, 0.5 in cubic II–VI ones and 0.9 in ZnO, so it can close a narrow gap that is really open. Real interfaces between families mix and dope each other, which is left out. Against the centre of the top levels in cells of 256 atoms, in r²SCAN without spin–orbit coupling, an alloy's valence edge was mostly within 0.04 eV, but up to 0.12 too low in alloys of very unlike anions, whose highest, partly localised level lay up to 0.18 above it. The small cell also mixes the valleys, so the conduction edge can lie 0.3 eV above the cell's lowest level, and is then uncertain by about 0.1.", "definition": "A barrier is the step in energy that a carrier meets in passing from the first layer into the second, as the mean of the superlattice's two interfaces. For electrons it is the second layer's conduction edge less the first's, and for holes the first layer's valence edge less the second's.", "barriers_eV": {"HSE06": {"electrons": -1.114, "holes": -0.322}, "HSE06 with spin–orbit coupling": {"electrons": -1.114, "holes": -0.16}}, "alignment_as_calculated": "of type I, with both carriers in the second layer, though its smaller barrier is near enough to zero for the method's error to change the type", "first_layer": {"material": "Zn0.5Cd0.5Se0.125Te0.875", "cell": "one special quasirandom structure of 32 atoms", "unstrained_a_by_Vegards_law_A": 6.254, "mean_strain_in_plane_percent": -1.41, "strain_along_growth_axis_percent": 1.23, "mean_tensile_stress_in_plane_GPa": -1.1, "mean_bond_lengths_A": {"Cd–Se": 2.665, "Cd–Te": 2.797, "Zn–Se": 2.485, "Zn–Te": 2.634}, "band_gap_eV": {"HSE06": 1.705, "HSE06 with spin–orbit coupling": 1.469}, "HSE06_valleys_above_conduction_edge_eV": {"Γ": [0.0], "L": [0.97, 0.99, 0.78, 0.76], "X": [1.44, 1.43, 1.15], "Δ": [1.45, 1.45, 1.2]}, "splitting_of_top_two_valence_bands_from_its_parents_under_this_strain_eV": 0.093, "small_cells_own_highest_level_above_the_valence_edge_eV": 0.006, "structure_before_relaxing": {"cell_A": [[8.72, 0.0, 0.0], [0.0, 12.332, 0.0], [0.0, 0.0, 8.92]], "symbols": ["Zn", "Se", "Zn", "Te", "Cd", "Te", "Zn", "Te", "Cd", "Te", "Cd", "Te", "Cd", "Te", "Zn", "Te", "Zn", "Te", "Cd", "Te", "Zn", "Te", "Zn", "Te", "Zn", "Te", "Cd", "Se", "Cd", "Te", "Cd", "Te"], "positions_A": [[0.0, 0.0, 1.115], [0.0, 1.542, 3.345], [2.18, 3.083, 3.345], [2.18, 4.624, 1.115], [0.0, 0.0, 5.575], [0.0, 1.542, 7.805], [2.18, 3.083, 7.805], [2.18, 4.624, 5.575], [0.0, 6.166, 1.115], [0.0, 7.708, 3.345], [2.18, 9.249, 3.345], [2.18, 10.79, 1.115], [0.0, 6.166, 5.575], [0.0, 7.708, 7.805], [2.18, 9.249, 7.805], [2.18, 10.79, 5.575], [4.36, 0.0, 1.115], [4.36, 1.542, 3.345], [6.54, 3.083, 3.345], [6.54, 4.624, 1.115], [4.36, 0.0, 5.575], [4.36, 1.542, 7.805], [6.54, 3.083, 7.805], [6.54, 4.624, 5.575], [4.36, 6.166, 1.115], [4.36, 7.708, 3.345], [6.54, 9.249, 3.345], [6.54, 10.79, 1.115], [4.36, 6.166, 5.575], [4.36, 7.708, 7.805], [6.54, 9.249, 7.805], [6.54, 10.79, 5.575]]}, "structure_after_relaxing": {"cell_A": [[8.72, 0.0, 0.0], [0.0, 12.332, 0.0], [0.0, 0.0, 8.953]], "symbols": ["Zn", "Se", "Zn", "Te", "Cd", "Te", "Zn", "Te", "Cd", "Te", "Cd", "Te", "Cd", "Te", "Zn", "Te", "Zn", "Te", "Cd", "Te", "Zn", "Te", "Zn", "Te", "Zn", "Te", "Cd", "Se", "Cd", "Te", "Cd", "Te"], "positions_A": [[-0.039, 0.078, 1.175], [0.102, 1.496, 3.207], [2.12, 2.921, 3.297], [2.264, 4.453, 1.129], [0.051, 0.162, 5.524], [-0.015, 1.588, 7.959], [2.204, 3.001, 7.877], [2.157, 4.325, 5.572], [0.04, 6.126, 1.076], [-0.031, 7.724, 3.351], [2.229, 9.332, 3.324], [2.174, 10.927, 1.031], [0.032, 6.145, 5.646], [0.073, 7.856, 7.85], [2.209, 9.339, 7.892], [2.277, 10.802, 5.704], [4.423, 0.005, 1.104], [4.265, 1.396, 3.352], [6.598, 2.963, 3.308], [6.445, 4.576, 1.015], [4.333, 0.072, 5.64], [4.371, 1.497, 7.861], [6.511, 3.022, 7.87], [6.548, 4.45, 5.685], [4.31, 6.089, 1.084], [4.386, 7.581, 3.232], [6.486, 9.427, 3.21], [6.563, 11.079, 1.136], [4.315, 6.126, 5.629], [4.275, 7.718, 7.96], [6.499, 9.453, 7.975], [6.463, 10.918, 5.578]]}}, "second_layer": {"material": "InAs0.75P0.1875Sb0.0625", "cell": "one special quasirandom structure of 32 atoms", "unstrained_a_by_Vegards_law_A": 6.076, "mean_strain_in_plane_percent": 1.48, "strain_along_growth_axis_percent": -1.02, "mean_tensile_stress_in_plane_GPa": 1.7, "mean_bond_lengths_A": {"In–As": 2.653, "In–P": 2.589, "In–Sb": 2.776}, "band_gap_eV": {"HSE06": 0.269, "HSE06 with spin–orbit coupling": 0.195}, "HSE06_valleys_above_conduction_edge_eV": {"Γ": [0.0], "L": [1.06, 1.06, 1.27, 1.27], "X": [1.74, 1.74, 1.74], "Δ": [1.8, 1.79, 1.81]}, "splitting_of_top_two_valence_bands_from_its_parents_under_this_strain_eV": 0.119, "small_cells_own_highest_level_above_the_valence_edge_eV": 0.027, "structure_before_relaxing": {"cell_A": [[8.72, 0.0, 0.0], [0.0, 12.332, 0.0], [0.0, 0.0, 8.517]], "symbols": ["In", "As", "In", "As", "In", "As", "In", "As", "In", "As", "In", "As", "In", "Sb", "In", "As", "In", "As", "In", "P", "In", "P", "In", "As", "In", "As", "In", "As", "In", "P", "In", "As"], "positions_A": [[0.0, 0.0, 1.065], [0.0, 1.542, 3.194], [2.18, 3.083, 3.194], [2.18, 4.624, 1.065], [0.0, 0.0, 5.323], [0.0, 1.542, 7.453], [2.18, 3.083, 7.453], [2.18, 4.624, 5.323], [0.0, 6.166, 1.065], [0.0, 7.708, 3.194], [2.18, 9.249, 3.194], [2.18, 10.79, 1.065], [0.0, 6.166, 5.323], [0.0, 7.708, 7.453], [2.18, 9.249, 7.453], [2.18, 10.79, 5.323], [4.36, 0.0, 1.065], [4.36, 1.542, 3.194], [6.54, 3.083, 3.194], [6.54, 4.624, 1.065], [4.36, 0.0, 5.323], [4.36, 1.542, 7.453], [6.54, 3.083, 7.453], [6.54, 4.624, 5.323], [4.36, 6.166, 1.065], [4.36, 7.708, 3.194], [6.54, 9.249, 3.194], [6.54, 10.79, 1.065], [4.36, 6.166, 5.323], [4.36, 7.708, 7.453], [6.54, 9.249, 7.453], [6.54, 10.79, 5.323]]}, "structure_after_relaxing": {"cell_A": [[8.72, 0.0, 0.0], [0.0, 12.332, 0.0], [0.0, 0.0, 8.505]], "symbols": ["In", "As", "In", "As", "In", "As", "In", "As", "In", "As", "In", "As", "In", "Sb", "In", "As", "In", "As", "In", "P", "In", "P", "In", "As", "In", "As", "In", "As", "In", "P", "In", "As"], "positions_A": [[0.0, -0.019, 1.052], [-0.01, 1.563, 3.183], [2.198, 3.058, 3.187], [2.209, 4.615, 1.062], [-0.005, -0.009, 5.326], [-0.008, 1.571, 7.448], [2.224, 3.033, 7.446], [2.216, 4.61, 5.318], [-0.05, 6.023, 1.132], [-0.007, 7.702, 3.176], [2.191, 9.235, 3.183], [2.212, 10.83, 1.066], [-0.0, 6.061, 5.238], [-0.004, 7.718, 7.449], [2.316, 9.267, 7.448], [2.212, 10.829, 5.313], [4.361, 0.052, 1.035], [4.368, 1.565, 3.184], [6.517, 3.095, 3.148], [6.504, 4.605, 1.062], [4.366, 0.063, 5.347], [4.368, 1.567, 7.45], [6.496, 3.069, 7.483], [6.506, 4.608, 5.317], [4.403, 6.153, 1.027], [4.367, 7.705, 3.181], [6.53, 9.246, 3.19], [6.51, 10.83, 1.066], [4.364, 6.193, 5.355], [4.369, 7.703, 7.453], [6.408, 9.277, 7.441], [6.509, 10.831, 5.313]]}}, "superlattice_before_relaxing": {"cell_A": [[8.72, 0.0, 0.0], [0.0, 12.332, 0.0], [0.0, 0.0, 34.916]], "symbols": ["Zn", "Se", "Zn", "Te", "Cd", "Te", "Zn", "Te", "Cd", "Te", "Cd", "Te", "Cd", "Te", "Zn", "Te", "Zn", "Te", "Cd", "Te", "Zn", "Te", "Zn", "Te", "Zn", "Te", "Cd", "Se", "Cd", "Te", "Cd", "Te", "Zn", "Se", "Zn", "Te", "Cd", "Te", "Zn", "Te", "Cd", "Te", "Cd", "Te", "Cd", "Te", "Zn", "Te", "Zn", "Te", "Cd", "Te", "Zn", "Te", "Zn", "Te", "Zn", "Te", "Cd", "Se", "Cd", "Te", "Cd", "Te", "In", "As", "In", "As", "In", "As", "In", "As", "In", "As", "In", "As", "In", "Sb", "In", "As", "In", "As", "In", "P", "In", "P", "In", "As", "In", "As", "In", "As", "In", "P", "In", "As", "In", "As", "In", "As", "In", "As", "In", "As", "In", "As", "In", "As", "In", "Sb", "In", "As", "In", "As", "In", "P", "In", "P", "In", "As", "In", "As", "In", "As", "In", "P", "In", "As"], "positions_A": [[8.681, 0.078, 1.175], [0.102, 1.496, 3.207], [2.12, 2.921, 3.297], [2.264, 4.453, 1.129], [0.051, 0.162, 5.524], [8.705, 1.588, 7.959], [2.204, 3.001, 7.877], [2.157, 4.325, 5.572], [0.04, 6.126, 1.076], [8.689, 7.724, 3.351], [2.229, 9.332, 3.324], [2.174, 10.927, 1.031], [0.032, 6.145, 5.646], [0.073, 7.856, 7.85], [2.209, 9.339, 7.892], [2.277, 10.802, 5.704], [4.423, 0.005, 1.104], [4.265, 1.396, 3.352], [6.598, 2.963, 3.308], [6.445, 4.576, 1.015], [4.333, 0.072, 5.64], [4.371, 1.497, 7.861], [6.511, 3.022, 7.87], [6.548, 4.45, 5.685], [4.31, 6.089, 1.084], [4.386, 7.581, 3.232], [6.486, 9.427, 3.21], [6.563, 11.079, 1.136], [4.315, 6.126, 5.629], [4.275, 7.718, 7.96], [6.499, 9.453, 7.975], [6.463, 10.918, 5.578], [8.681, 0.078, 10.128], [0.102, 1.496, 12.161], [2.12, 2.921, 12.25], [2.264, 4.453, 10.082], [0.051, 0.162, 14.477], [8.705, 1.588, 16.912], [2.204, 3.001, 16.83], [2.157, 4.325, 14.526], [0.04, 6.126, 10.03], [8.689, 7.724, 12.304], [2.229, 9.332, 12.277], [2.174, 10.927, 9.985], [0.032, 6.145, 14.599], [0.073, 7.856, 16.803], [2.209, 9.339, 16.846], [2.277, 10.802, 14.657], [4.423, 0.005, 10.057], [4.265, 1.396, 12.305], [6.598, 2.963, 12.261], [6.445, 4.576, 9.969], [4.333, 0.072, 14.593], [4.371, 1.497, 16.815], [6.511, 3.022, 16.823], [6.548, 4.45, 14.639], [4.31, 6.089, 10.037], [4.386, 7.581, 12.185], [6.486, 9.427, 12.163], [6.563, 11.079, 10.089], [4.315, 6.126, 14.582], [4.275, 7.718, 16.913], [6.499, 9.453, 16.928], [6.463, 10.918, 14.532], [0.0, 12.313, 18.958], [8.71, 1.563, 21.089], [2.198, 3.058, 21.093], [2.209, 4.615, 18.968], [8.715, 12.323, 23.233], [8.712, 1.571, 25.354], [2.224, 3.033, 25.352], [2.216, 4.61, 23.224], [8.67, 6.023, 19.039], [8.713, 7.702, 21.082], [2.191, 9.235, 21.089], [2.212, 10.83, 18.973], [8.72, 6.061, 23.145], [8.716, 7.718, 25.356], [2.316, 9.267, 25.354], [2.212, 10.829, 23.219], [4.361, 0.052, 18.941], [4.368, 1.565, 21.09], [6.517, 3.095, 21.055], [6.504, 4.605, 18.968], [4.366, 0.063, 23.253], [4.368, 1.567, 25.356], [6.496, 3.069, 25.39], [6.506, 4.608, 23.224], [4.403, 6.153, 18.934], [4.367, 7.705, 21.087], [6.53, 9.246, 21.096], [6.51, 10.83, 18.973], [4.364, 6.193, 23.261], [4.369, 7.703, 25.359], [6.408, 9.277, 25.348], [6.509, 10.831, 23.219], [0.0, 12.313, 27.463], [8.71, 1.563, 29.594], [2.198, 3.058, 29.598], [2.209, 4.615, 27.473], [8.715, 12.323, 31.738], [8.712, 1.571, 33.859], [2.224, 3.033, 33.857], [2.216, 4.61, 31.729], [8.67, 6.023, 27.544], [8.713, 7.702, 29.587], [2.191, 9.235, 29.594], [2.212, 10.83, 27.478], [8.72, 6.061, 31.65], [8.716, 7.718, 33.86], [2.316, 9.267, 33.859], [2.212, 10.829, 31.724], [4.361, 0.052, 27.446], [4.368, 1.565, 29.595], [6.517, 3.095, 29.56], [6.504, 4.605, 27.473], [4.366, 0.063, 31.758], [4.368, 1.567, 33.861], [6.496, 3.069, 33.895], [6.506, 4.608, 31.728], [4.403, 6.153, 27.438], [4.367, 7.705, 29.592], [6.53, 9.246, 29.601], [6.51, 10.83, 27.477], [4.364, 6.193, 31.766], [4.369, 7.703, 33.864], [6.408, 9.277, 33.853], [6.509, 10.831, 31.724]]}, "superlattice_after_relaxing": {"cell_A": [[8.72, 0.0, 0.0], [0.0, 12.332, 0.0], [0.0, 0.0, 34.916]], "symbols": ["Zn", "Se", "Zn", "Te", "Cd", "Te", "Zn", "Te", "Cd", "Te", "Cd", "Te", "Cd", "Te", "Zn", "Te", "Zn", "Te", "Cd", "Te", "Zn", "Te", "Zn", "Te", "Zn", "Te", "Cd", "Se", "Cd", "Te", "Cd", "Te", "Zn", "Se", "Zn", "Te", "Cd", "Te", "Zn", "Te", "Cd", "Te", "Cd", "Te", "Cd", "Te", "Zn", "Te", "Zn", "Te", "Cd", "Te", "Zn", "Te", "Zn", "Te", "Zn", "Te", "Cd", "Se", "Cd", "Te", "Cd", "Te", "In", "As", "In", "As", "In", "As", "In", "As", "In", "As", "In", "As", "In", "Sb", "In", "As", "In", "As", "In", "P", "In", "P", "In", "As", "In", "As", "In", "As", "In", "P", "In", "As", "In", "As", "In", "As", "In", "As", "In", "As", "In", "As", "In", "As", "In", "Sb", "In", "As", "In", "As", "In", "P", "In", "P", "In", "As", "In", "As", "In", "As", "In", "P", "In", "As"], "positions_A": [[8.641, 0.135, 1.038], [0.096, 1.489, 3.154], [2.146, 2.88, 3.323], [2.332, 4.509, 1.225], [0.054, 0.174, 5.487], [8.704, 1.601, 7.93], [2.207, 3.008, 7.864], [2.162, 4.329, 5.564], [0.033, 6.08, 1.187], [8.684, 7.762, 3.403], [2.234, 9.363, 3.318], [2.198, 11.009, 1.045], [0.046, 6.158, 5.676], [0.08, 7.86, 7.881], [2.213, 9.345, 7.904], [2.276, 10.813, 5.713], [4.44, 0.149, 0.909], [4.28, 1.352, 3.308], [6.584, 2.943, 3.351], [6.39, 4.594, 1.074], [4.34, 0.068, 5.616], [4.378, 1.508, 7.838], [6.511, 3.045, 7.877], [6.55, 4.475, 5.693], [4.331, 6.282, 0.881], [4.383, 7.607, 3.162], [6.472, 9.461, 3.159], [6.516, 11.049, 1.017], [4.312, 6.142, 5.559], [4.273, 7.713, 7.917], [6.498, 9.445, 7.937], [6.471, 10.923, 5.547], [8.679, 0.08, 10.089], [0.092, 1.493, 12.127], [2.12, 2.894, 12.203], [2.27, 4.461, 10.066], [0.054, 0.189, 14.456], [8.702, 1.682, 16.864], [2.199, 3.148, 16.893], [2.156, 4.294, 14.472], [0.042, 6.133, 10.063], [8.689, 7.76, 12.318], [2.229, 9.375, 12.323], [2.179, 10.934, 9.994], [0.04, 6.105, 14.548], [0.105, 7.76, 16.8], [2.207, 9.359, 16.957], [2.269, 10.818, 14.73], [4.43, 0.011, 10.028], [4.267, 1.38, 12.29], [6.588, 2.965, 12.304], [6.448, 4.578, 9.998], [4.334, 0.091, 14.6], [4.377, 1.613, 16.788], [6.518, 3.211, 17.057], [6.55, 4.43, 14.702], [4.318, 6.101, 10.011], [4.377, 7.611, 12.148], [6.478, 9.455, 12.139], [6.563, 11.078, 10.046], [4.312, 6.076, 14.486], [4.271, 7.705, 16.794], [6.532, 9.384, 16.854], [6.469, 10.936, 14.512], [0.021, 12.259, 19.11], [8.721, 1.574, 21.158], [2.189, 3.076, 21.055], [2.184, 4.564, 18.876], [8.715, 12.302, 23.279], [8.711, 1.561, 25.388], [2.224, 3.023, 25.353], [2.222, 4.6, 23.218], [8.694, 6.022, 19.041], [8.715, 7.684, 21.084], [2.183, 9.217, 21.08], [2.18, 10.75, 18.935], [8.719, 6.039, 23.15], [8.715, 7.718, 25.351], [2.32, 9.266, 25.345], [2.218, 10.82, 23.209], [4.347, -0.092, 19.088], [4.363, 1.581, 21.106], [6.535, 3.096, 21.03], [6.538, 4.6, 18.941], [4.367, 0.066, 23.268], [4.367, 1.556, 25.375], [6.493, 3.057, 25.379], [6.501, 4.593, 23.216], [4.388, 6.013, 19.092], [4.367, 7.697, 21.13], [6.54, 9.228, 21.111], [6.548, 10.815, 19.016], [4.366, 6.189, 23.301], [4.37, 7.701, 25.392], [6.406, 9.281, 25.374], [6.503, 10.819, 23.237], [-0.0, 12.316, 27.507], [8.707, 1.564, 29.64], [2.188, 3.077, 29.623], [2.202, 4.608, 27.478], [8.711, 12.309, 31.785], [8.7, 1.498, 33.94], [2.226, 2.905, 33.792], [2.205, 4.622, 31.778], [8.667, 6.022, 27.542], [8.711, 7.675, 29.604], [2.181, 9.212, 29.562], [2.207, 10.825, 27.469], [8.709, 6.097, 31.726], [8.708, 7.749, 33.948], [2.308, 9.233, 33.742], [2.207, 10.83, 31.663], [4.356, 0.048, 27.471], [4.362, 1.58, 29.61], [6.519, 3.103, 29.534], [6.503, 4.603, 27.452], [4.359, 0.043, 31.752], [4.372, 1.477, 33.882], [6.487, 2.925, 33.7], [6.504, 4.627, 31.691], [4.397, 6.14, 27.464], [4.36, 7.687, 29.619], [6.531, 9.218, 29.615], [6.509, 10.827, 27.51], [4.362, 6.208, 31.823], [4.362, 7.716, 33.931], [6.405, 9.291, 33.852], [6.502, 10.826, 31.724]]}, "run_times": ["r²SCAN+rVV10 relaxation of a strained layer in VASP, 2 runs (32 atoms): 1,933 to 2,638 s each on 16 vCPUs (AMD EPYC).", "r²SCAN and HSE06 levels of a strained layer in VASP, 2 runs (32 atoms): 2,915 to 3,914 s each on 16 vCPUs (AMD EPYC).", "r²SCAN levels of a strained layer, without and with spin–orbit coupling, in VASP, 2 runs (32 atoms): 863 to 943 s each on 16 vCPUs (AMD EPYC).", "r²SCAN relaxation of the superlattice in VASP (128 atoms): 5,040 s on 60 vCPUs (AMD EPYC)."]}